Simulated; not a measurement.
{"formula": "Fr2NaAsF6", "space_group": "Fm-3m", "property": "spin–orbit splittings at the band edges", "method": {"name": "r²SCAN with spin–orbit coupling", "program": "dft", "known_error": "In our tests on 11 semiconductors with no atom heavier than tellurium, r²SCAN's split-off energies were typically 5% under the measured ones (in Carrier and Wei, arXiv:cond-mat/0403409), while its gaps are usually too narrow, and its spin splittings have had only one test against measurement (Sakano et al., arXiv:1205.3005)."}, "notes": ["The bands, and so the gap, were made self-consistent with spin–orbit coupling, with no atom moved.", "The crystal has an inversion, which with time reversal keeps every level twofold, so no band's spins are split.", "The remaining notes are on the crystal's structure and ground state.", "Nearly all the compounds of Fr from which the hull is built are copies of like elements' compounds, so a missing competing phase is likelier than usual.", "The gap of a halide in r²SCAN is typically 25 to 35% too narrow, by our tests."], "values": {"r²SCAN_gap_without_the_coupling_eV": 5.01, "r²SCAN_gap_with_the_coupling_eV": 4.93, "valence_top_at": "W", "conduction_bottom_at": "Γ", "valence_spin_splitting_meV": 0, "valence_spin_splitting_coefficient_α_eV_Å": 0, "conduction_spin_splitting_meV": 0, "conduction_spin_splitting_coefficient_α_eV_Å": 0}, "structure": {"cell": {"a": 9.004}, "sites": [["Fr", "8c", 0.25, 0.25, 0.25], ["Na", "4a", 0, 0, 0], ["As", "4b", 0.5, 0.5, 0.5], ["F", "24e", 0.269, 0, 0]], "relaxed_in": "r²SCAN", "starting_structure": "a guess, made by putting other elements into another crystal's structure, with its cell estimated from like compounds, by learned potentials and a fit to DFT's volumes"}, "ground_state": {"method": "r²SCAN", "program": "dft", "energy_above_hull_meV_per_atom": 54, "magnetic_order": "none"}, "notes_on_the_results": {"notes": ["Without the coupling, neither edge is a threefold level that lies clear of the other bands, so no split-off energy is given."]}, "run_times": {"this_property": ["r²SCAN+SOC single point with band energies (10 atoms, 4×4×4 k-mesh, with a search for the band edges over many further k-points): 74 s on 16 vCPUs (Intel Xeon)."]}}